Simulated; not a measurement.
{"material": "amorphous Si₅₅Mg₄₅ oxynitride with 10% N", "family": "silicate glasses and oxynitrides", "design": {"base": "Si", "second": "Mg", "second_percent": 45, "third": null, "third_percent": 0, "fourth": null, "fourth_percent": 0, "nitrogen": 10}, "nominal_atomic_percent": {"Mg": 18.17, "N": 5.96, "O": 53.65, "Si": 22.21}, "method": "One cell of this glass, which learned potentials quenched from the melt and DFT then relaxed. One cell's values scatter about the glass's. Springs kept the hot anions from pairing. So fast a quench leaves more disorder than a real glass has, and the composition may really crystallise or unmix. VASP then calculated the cells in r²SCAN+rVV10 at one k-point, without spin. A cell counts as relaxed if no force is over 0.15 eV/Å. A learned potential proposes how the ions follow a strain or a field, and directions in which it slides are pinned. That can leave one cell's modulus a fifth too high. The moduli are Voigt's averages, an upper bound. Neighbours are counted within 1.32 times the cation's usual distance to its three nearest anions, and their means are over the cations. The mean bond length averages each kind of bond's median. The formation energy is from the elements' crystals and molecules, whose runs had their own cutoff and k-meshes, with no correction. The electrons' responses are plain r²SCAN's. The spectrum is of independent electrons on a finer mesh, with the empty bands raised by HSE06's shift. Tauc's line is fitted where α is 30,000 to 200,000 per cm, and no gap is given where it ends well below the cells' lowest transitions. The index is at 633 nm, from ε∞ in a finite field, with that spectrum's dispersion.", "check_against_measurements": {"summary": "Against measurements on dense films and bulk glasses of oxides and oxynitrides, this method's mean error, and its root-mean-square error in a change, were: density 1% low and 5% (45 cases); Young's modulus 18% low and 21% (29 cases); index 1% high and 3% (34 cases); dielectric constant κ 3% low and 37% (76 cases); Tauc gap 13% low and 23% (31 cases, and 1 with no value). Over amorphous materials of all sorts, they were 1% high and 2% for 50 bond lengths, and 1% high and 13% for 53 coordination numbers. No formation energy or thermal conductivity was compared.", "properties": {"density": {"bar": "met", "least_change_taken_as_resolved": "12%"}, "Young's modulus": {"bar": "missed, with an error in a change of 21% (23% among films), against a bar of 11% and 64% for predicting no change", "least_change_taken_as_resolved": "26%"}, "refractive index": {"bar": "missed, with an error in a change of 4.1% among films, against a bar of 3.5% and 19% for predicting no change", "least_change_taken_as_resolved": "7%"}, "dielectric constant κ": {"bar": "missed, with an error in a change of 37% (45% among films), against a bar of 15% and 90% for predicting no change", "least_change_taken_as_resolved": "45%"}, "Tauc gap": {"bar": "missed, with an error in a change of 23%, against a bar of 9% and 39% for predicting no change", "least_change_taken_as_resolved": "26%"}, "mean bond length": {"bar": "missed, with an error in a change of 2.7% among films, against a bar of 2% and 22% for predicting no change", "least_change_taken_as_resolved": "4%"}, "mean coordination number": {"bar": "missed, with an error in a change of 13% (15% among films), against a bar of 10% and 69% for predicting no change", "least_change_taken_as_resolved": "17%"}}}, "atoms_in_the_cell": {"Mg": 18, "N": 6, "O": 53, "Si": 22}, "density_g_per_cm3": 2.852, "youngs_modulus_gpa": 120.279, "mean_coordination": 4.35, "mean_bond_length_angstrom": 1.853, "formation_energy_ev_per_atom": -2.79, "bulk_modulus_gpa": 79.151, "shear_modulus_gpa": 48.238, "failures": [], "structure_from_the_learned_potential": {"cubic_cell_side_angstrom": 10.52, "positions_angstrom": {"Mg": [[1.244, 0.425, 5.697], [0.812, 7.442, 4.521], [4.391, 6.221, 0.095], [6.014, 5.49, 2.434], [9.061, 2.14, 5.441], [6.498, 8.533, 4.251], [3.306, 10.432, 7.602], [0.775, 2.738, 10.497], [2.782, 7.639, 2.219], [4.145, 2.206, 0.25], [6.274, 8.526, 8.247], [6.567, 0.891, 9.349], [0.7, 6.321, 9.212], [3.18, 7.476, 8.046], [0.858, 2.96, 2.761], [1.876, 4.525, 5.604], [0.019, 8.58, 1.085], [8.394, 6.125, 9.681]], "N": [[8.686, 0.047, 5.215], [4.918, 4.437, 3.993], [8.408, 3.871, 10.02], [9.29, 3.731, 7.102], [7.885, 10.312, 8.164], [4.567, 4.131, 8.277]], "O": [[0.121, 2.124, 8.832], [2.178, 4.088, 3.725], [2.712, 0.575, 3.223], [7.367, 3.829, 2.06], [4.653, 1.343, 8.344], [0.621, 9.547, 4.53], [6.997, 8.668, 6.263], [5.877, 5.435, 6.28], [6.842, 9.378, 2.559], [3.321, 5.705, 6.016], [9.655, 6.044, 8.103], [10.048, 6.588, 0.37], [9.44, 9.791, 2.505], [6.911, 2.617, 7.963], [8.203, 10.247, 0.3], [5.147, 2.743, 6.094], [5.01, 1.637, 3.833], [0.53, 2.225, 6.013], [3.755, 3.134, 1.845], [1.714, 9.307, 1.521], [9.375, 5.587, 2.923], [4.656, 9.62, 4.335], [4.135, 8.058, 0.811], [1.286, 10.284, 7.504], [4.972, 7.19, 4.666], [9.288, 7.902, 4.244], [1.671, 3.949, 7.577], [7.092, 6.713, 3.426], [7.167, 5.185, 8.28], [3.233, 9.172, 9.141], [1.273, 7.697, 8.044], [2.627, 3.067, 9.824], [3.177, 0.76, 5.723], [6.101, 5.19, 0.45], [6.093, 2.451, 0.055], [3.784, 5.779, 2.074], [7.765, 1.326, 2.227], [5.635, 9.73, 9.809], [3.772, 8.66, 6.611], [10.182, 9.192, 9.519], [3.617, 0.29, 0.714], [9.572, 2.732, 3.543], [2.656, 5.726, 9.334], [0.941, 6.899, 2.413], [8.44, 5.782, 5.499], [7.232, 2.85, 4.434], [1.2, 1.491, 1.412], [5.093, 6.83, 8.54], [7.801, 7.947, 9.471], [2.63, 7.924, 4.176], [9.658, 8.771, 6.978], [0.533, 4.301, 1.306], [0.41, 5.773, 5.713]], "Si": [[0.408, 9.037, 7.979], [9.591, 9.574, 4.175], [8.069, 2.685, 2.989], [8.53, 6.449, 4.021], [2.893, 4.205, 8.749], [9.601, 5.453, 6.601], [8.057, 3.753, 8.382], [8.513, 9.399, 9.442], [3.526, 4.329, 2.823], [0.303, 2.89, 7.488], [4.7, 5.671, 5.224], [5.262, 2.661, 7.687], [6.977, 3.767, 0.41], [5.616, 5.454, 7.867], [3.902, 0.564, 4.312], [8.264, 9.645, 6.63], [4.181, 9.4, 10.408], [5.591, 2.935, 4.577], [3.866, 8.352, 5.057], [7.933, 10.271, 1.914], [2.238, 0.284, 1.692], [10.514, 5.758, 1.748]]}}, "structure_relaxed_by_dft": {"cubic_cell_side_angstrom": 10.498, "positions_angstrom": {"Mg": [[1.268, 0.435, 5.664], [0.802, 7.437, 4.513], [4.383, 6.214, 0.097], [5.992, 5.495, 2.417], [9.04, 2.129, 5.426], [6.48, 8.521, 4.224], [3.309, 10.412, 7.594], [0.757, 2.726, 10.476], [2.784, 7.622, 2.231], [4.136, 2.197, 0.24], [6.244, 8.513, 8.216], [6.568, 0.887, 9.349], [0.691, 6.295, 9.187], [3.173, 7.459, 8.036], [0.868, 2.938, 2.762], [1.87, 4.524, 5.591], [0.019, 8.547, 1.088], [8.361, 6.118, 9.678]], "N": [[8.645, 0.048, 5.184], [4.91, 4.425, 3.99], [8.404, 3.861, 10.013], [9.27, 3.721, 7.082], [7.86, 10.294, 8.132], [4.559, 4.118, 8.27]], "O": [[0.103, 2.108, 8.808], [2.178, 4.071, 3.725], [2.704, 0.584, 3.224], [7.344, 3.835, 2.067], [4.64, 1.334, 8.343], [0.617, 9.55, 4.498], [6.973, 8.643, 6.235], [5.876, 5.437, 6.276], [6.803, 9.369, 2.533], [3.318, 5.693, 6.014], [9.623, 6.028, 8.089], [10.026, 6.572, 0.375], [9.405, 9.758, 2.476], [6.902, 2.606, 7.961], [8.164, 10.254, 0.276], [5.153, 2.727, 6.089], [5.022, 1.632, 3.818], [0.531, 2.221, 5.988], [3.751, 3.127, 1.831], [1.708, 9.276, 1.529], [9.353, 5.564, 2.916], [4.652, 9.597, 4.318], [4.124, 8.042, 0.818], [1.29, 10.26, 7.469], [4.967, 7.174, 4.65], [9.276, 7.884, 4.229], [1.667, 3.943, 7.56], [7.077, 6.714, 3.398], [7.152, 5.171, 8.282], [3.211, 9.151, 9.129], [1.267, 7.667, 8.016], [2.611, 3.041, 9.8], [3.198, 0.768, 5.721], [6.088, 5.184, 0.442], [6.08, 2.444, 0.065], [3.781, 5.775, 2.083], [7.756, 1.337, 2.217], [5.618, 9.713, 9.783], [3.804, 8.642, 6.616], [10.161, 9.178, 9.492], [3.608, 0.29, 0.719], [9.566, 2.725, 3.539], [2.65, 5.71, 9.327], [0.947, 6.875, 2.418], [8.407, 5.766, 5.483], [7.231, 2.853, 4.436], [1.184, 1.478, 1.408], [5.072, 6.812, 8.542], [7.778, 7.934, 9.447], [2.618, 7.91, 4.191], [9.636, 8.754, 6.949], [0.544, 4.279, 1.307], [0.402, 5.762, 5.691]], "Si": [[0.409, 9.015, 7.953], [9.561, 9.561, 4.151], [8.061, 2.693, 2.986], [8.509, 6.436, 4.007], [2.886, 4.188, 8.737], [9.572, 5.44, 6.583], [8.054, 3.742, 8.375], [8.489, 9.386, 9.409], [3.522, 4.316, 2.817], [0.3, 2.879, 7.467], [4.699, 5.658, 5.217], [5.258, 2.648, 7.681], [6.97, 3.759, 0.415], [5.607, 5.442, 7.863], [3.909, 0.567, 4.3], [8.239, 9.627, 6.601], [4.167, 9.383, 10.393], [5.589, 2.932, 4.572], [3.866, 8.334, 5.058], [7.903, 10.262, 1.891], [2.228, 0.279, 1.693], [0.0, 5.733, 1.749]]}}, "run_times": ["melt and quench on the learned potential PET-MAD-S 1.6 (with VASP's single points, to correct its pressure), 6 runs (99 atoms): 2,606 to 4,234 s each on 4 vCPUs (Intel Xeon).", "r²SCAN+rVV10 relaxation in VASP, 6 runs (99 atoms): 233 to 387 s each on 16 vCPUs (AMD EPYC, Intel Xeon).", "r²SCAN response to a field in VASP, 4 runs (99 atoms): 833 to 1,129 s each on 16 vCPUs (AMD EPYC).", "r²SCAN+rVV10 force constants in VASP, 4 runs (99 atoms): 323 to 405 s each on 16 vCPUs (AMD EPYC, Intel Xeon).", "r²SCAN+rVV10 elastic constants in VASP, 6 runs (99 atoms): 532 to 994 s each on 16 vCPUs (AMD EPYC, Intel Xeon).", "HSE06 levels in VASP, 4 runs (99 atoms): 125 to 152 s each on 16 vCPUs (AMD EPYC, Intel Xeon).", "r²SCAN optical spectrum in VASP, 4 runs (99 atoms): 346 to 646 s each on 16 vCPUs (AMD EPYC, Intel Xeon)."]}